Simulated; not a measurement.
{"material": "amorphous Ga₂O₃ on SiGe₃", "family": "amorphous insulators on silicon, germanium and other cubic channels", "design": {"channel": "SiGe3", "host": "Ga", "guest": null, "share": 0.3, "nitrogen": 0}, "what": "one periodic stack of amorphous Ga₂O₃ and SiGe₃(001), with two interfaces", "formula": "Ga58Ge64O103Si24", "method": "A stack is periodic, with two abrupt interfaces on SiGe₃(001), and has no native oxide, interlayer, hydrogen or fixed charge. The insulator has just enough extra anions to take the electrons of the faces' cut bonds. The channel is an unstrained, ordered cell of eight atoms, and not a random alloy. The insulator was melted and quenched between the faces by the learned potential PET-MAD, with every mass set to 25 u, under restraints that keep the channel whole, its back bonds free of anions, the anions apart and the film unpolarised. Then r²SCAN relaxed it for up to about eight steps at one k-point, with the channel's inner planes held, and lined up the two sides by the potentials at their atoms. The insulator's edges are medians over 6 cells of the glass alone, which PET-MAD quenched and r²SCAN relaxed. They are from PBE0 with 1/ε∞ of exact exchange, in one snapshot of PET-MAD's zero-point and 300 K vibrations. The channel's edges are HSE06's at r²SCAN's lattice, with the valence edge raised as spin–orbit coupling raises r²SCAN's. The code is our DFT code, but for the channel's lattice and spin–orbit shift and the glass's ε∞, which are VASP's.", "check_against_measurements": {"summary": "This method failed its check, against internal photoemission from one group on 12 channels and photoemission from seven groups on silicon. Between channels, a change in the insulator's conduction edge over the channel's valence edge was 0.68 eV off (root mean square), where 0.5 was allowed and predicting no change gives 0.70. A change of insulator was 0.69 eV off for electrons, against 0.64, and 0.87 for holes, against 0.92. Without silica, both were about twice as far off as predicting no change. Against internal photoemission, the conduction edges of insulators other than silica lay 0.5 eV too low on silicon, on average, and 0.5 eV too high on germanium. Barriers for holes were 0.7 eV too high on average, and Al₂O₃'s and HfO₂'s on silicon 0.9 to 2.3 eV too high. Nine of the alloy channels weren't compared, SiGe among them. The channel's gap, which the barrier for electrons subtracts, is unchecked, as are the density, the permittivity and the bonds.", "properties": {}}, "caveats": ["The potential feels no long-range field, and it sets where the ions near the interface end up, and so the interface's dipole. Melting eight pairs again in r²SCAN moved their mean barriers by up to 0.7 eV, and the standard errors leave that out.", "A stack has a gap if r²SCAN gives it over 0.3 eV at its one k-point. The others are averaged in, and the mean is unsound if they are the majority.", "By our own rule, a cell is partly crystallised if its cations' strongest Bragg peak is over half a perfect crystal's. Glassy ones have 0.15 to 0.4 of it, and some lie between.", "The hybrid's gaps of these glasses can miss those of real films by about 2 eV either way. Silica's is 9.9 eV against a measured 8.9 (Afanas'ev and Stesmans, 2000)."], "this_stack": {"electron_barrier_ev": -0.296, "hole_barrier_ev": 4.165, "r2scan_gap_at_one_k_point_ev": 0.123}, "mean_of_all_stacks": {"electron_barrier_ev": -0.103, "hole_barrier_ev": 3.971, "percent_with_a_gap": 50.0}, "partly_crystallised": false, "strongest_bragg_peak_of_the_cations": 0.264, "mean_atom_of_the_channel_faces": {"bonds_to_insulator_anions": 2.062, "bonds_to_insulator_cations": 0.0, "bonds_along_the_face": 0.0, "share_with_under_four_bonds": 0.0}, "largest_force_left_ev_angstrom": 0.083, "quench_ps": 15.0, "structure_from_learned_potential": {"lattice_angstrom": [[11.229, 0.0, 0.0], [0.0, 11.229, 0.0], [0.0, 0.0, 33.372]], "sites_fractional": [["Ge", 0.9922, 0.9819, 0.424], ["Ge", 0.2813, 0.2606, 0.4202], ["Ge", 0.0301, 0.5216, 0.4205], ["Ge", 0.2336, 0.7334, 0.4172], ["Ge", 0.531, 0.0115, 0.4225], ["Ge", 0.7387, 0.2291, 0.4233], ["Ge", 0.4902, 0.4709, 0.42], ["Ge", 0.7758, 0.775, 0.423], ["Ge", 0.3842, 0.1169, 0.3783], ["Ge", 0.3792, 0.618, 0.379], ["Ge", 0.8773, 0.1185, 0.3804], ["Ge", 0.8757, 0.6231, 0.3804], ["Si", 0.1343, 0.373, 0.3801], ["Si", 0.1261, 0.8771, 0.3777], ["Si", 0.6318, 0.3677, 0.3784], ["Si", 0.6372, 0.8775, 0.3784], ["Si", 0.2509, 0.9992, 0.3377], ["Si", 0.2507, 0.4979, 0.3373], ["Si", 0.7525, 0.0014, 0.3367], ["Si", 0.7501, 0.4986, 0.3385], ["Ge", 0.0018, 0.2513, 0.3393], ["Ge", 0.9997, 0.7515, 0.3373], ["Ge", 0.5038, 0.2495, 0.3365], ["Ge", 0.504, 0.7523, 0.3388], ["Ge", 0.1264, 0.1236, 0.2944], ["Ge", 0.3736, 0.3764, 0.2944], ["Ge", 0.1264, 0.6236, 0.2944], ["Ge", 0.3736, 0.8764, 0.2944], ["Ge", 0.6264, 0.1236, 0.2944], ["Ge", 0.8736, 0.3764, 0.2944], ["Ge", 0.6264, 0.6236, 0.2944], ["Ge", 0.8736, 0.8764, 0.2944], ["Ge", 0.0014, 0.9986, 0.2514], ["Ge", 0.2486, 0.2514, 0.2514], ["Ge", 0.0014, 0.4986, 0.2514], ["Ge", 0.2486, 0.7514, 0.2514], ["Ge", 0.5014, 0.9986, 0.2514], ["Ge", 0.7486, 0.2514, 0.2514], ["Ge", 0.5014, 0.4986, 0.2514], ["Ge", 0.7486, 0.7514, 0.2514], ["Ge", 0.3736, 0.1236, 0.2094], ["Ge", 0.3736, 0.6236, 0.2094], ["Ge", 0.8736, 0.1236, 0.2094], ["Ge", 0.8736, 0.6236, 0.2094], ["Si", 0.1264, 0.3764, 0.2094], ["Si", 0.1264, 0.8764, 0.2094], ["Si", 0.6264, 0.3764, 0.2094], ["Si", 0.6264, 0.8764, 0.2094], ["Si", 0.2486, 0.9986, 0.1682], ["Si", 0.2486, 0.4986, 0.1682], ["Si", 0.7486, 0.9986, 0.1682], ["Si", 0.7486, 0.4986, 0.1682], ["Ge", 0.0014, 0.2514, 0.1682], ["Ge", 0.0014, 0.7514, 0.1682], ["Ge", 0.5014, 0.2514, 0.1682], ["Ge", 0.5014, 0.7514, 0.1682], ["Ge", 0.1264, 0.1236, 0.1262], ["Ge", 0.3736, 0.3764, 0.1262], ["Ge", 0.1264, 0.6236, 0.1262], ["Ge", 0.3736, 0.8764, 0.1262], ["Ge", 0.6264, 0.1236, 0.1262], ["Ge", 0.8736, 0.3764, 0.1262], ["Ge", 0.6264, 0.6236, 0.1262], ["Ge", 0.8736, 0.8764, 0.1262], ["Ge", 0.002, 0.0034, 0.0835], ["Ge", 0.2522, 0.2527, 0.0801], ["Ge", 0.006, 0.498, 0.0828], ["Ge", 0.2517, 0.7531, 0.0846], ["Ge", 0.5036, 0.9971, 0.0828], ["Ge", 0.7464, 0.2581, 0.084], ["Ge", 0.5031, 0.5008, 0.082], ["Ge", 0.7505, 0.7514, 0.082], ["Ge", 0.3821, 0.1229, 0.0391], ["Ge", 0.3612, 0.6138, 0.0426], ["Ge", 0.8729, 0.1311, 0.0449], ["Ge", 0.8825, 0.6269, 0.041], ["Si", 0.1339, 0.3864, 0.0375], ["Si", 0.1478, 0.8991, 0.0446], ["Si", 0.639, 0.3894, 0.039], ["Si", 0.6334, 0.8799, 0.0398], ["Si", 0.2908, 0.9781, 0.9955], ["Si", 0.2103, 0.5266, 0.9882], ["Si", 0.7414, 0.0273, 0.0024], ["Si", 0.7903, 0.486, 0.9966], ["Ge", 0.9873, 0.2651, 0.0029], ["Ge", 0.0347, 0.758, 0.0093], ["Ge", 0.5357, 0.233, 0.0024], ["Ge", 0.4862, 0.7569, 0.0045], ["O", 0.085, 0.272, 0.5096], ["O", 0.0662, 0.9007, 0.6626], ["O", 0.0222, 0.8462, 0.7692], ["Ga", 0.1577, 0.2682, 0.6489], ["Ga", 0.899, 0.8914, 0.9314], ["O", 0.7729, 0.5549, 0.953], ["O", 0.7517, 0.2254, 0.6726], ["O", 0.9219, 0.7027, 0.529], ["Ga", 0.5368, 0.027, 0.5163], ["O", 0.4299, 0.8971, 0.686], ["Ga", 0.2916, 0.5035, 0.6563], ["Ga", 0.6999, 0.8064, 0.774], ["O", 0.1018, 0.3289, 0.6036], ["O", 0.8121, 0.7249, 0.7443], ["Ga", 0.1135, 0.0445, 0.6837], ["O", 0.5255, 0.4512, 0.5633], ["Ga", 0.4205, 0.2077, 0.7784], ["Ga", 0.8715, 0.4373, 0.7414], ["O", 0.9156, 0.733, 0.6683], ["Ga", 0.045, 0.1978, 0.7684], ["O", 0.8214, 0.1115, 0.7492], ["O", 0.6121, 0.444, 0.8332], ["O", 0.6733, 0.7871, 0.5585], ["Ga", 0.7223, 0.925, 0.5847], ["O", 0.1772, 0.6303, 0.6801], ["O", 0.5971, 0.2012, 0.7823], ["O", 0.2399, 0.033, 0.9544], ["O", 0.3735, 0.3786, 0.4377], ["Ga", 0.9892, 0.5558, 0.5151], ["Ga", 0.5817, 0.5197, 0.6947], ["O", 0.4696, 0.6752, 0.5219], ["O", 0.4454, 0.9043, 0.5423], ["O", 0.4983, 0.9439, 0.4693], ["O", 0.8639, 0.6809, 0.8196], ["O", 0.0899, 0.7172, 0.5996], ["Ga", 0.4548, 0.4651, 0.8425], ["Ga", 0.214, 0.6445, 0.57], ["Ga", 0.409, 0.6333, 0.9201], ["O", 0.6361, 0.9138, 0.6352], ["Ga", 0.9912, 0.8104, 0.5657], ["O", 0.5148, 0.1234, 0.6584], ["O", 0.363, 0.1627, 0.8351], ["Ga", 0.7263, 0.5691, 0.824], ["Ga", 0.5101, 0.7644, 0.5674], ["O", 0.5307, 0.6872, 0.8846], ["Ga", 0.4278, 0.9122, 0.7412], ["O", 0.4795, 0.1719, 0.5243], ["O", 0.7068, 0.7385, 0.4681], ["O", 0.4099, 0.2824, 0.7259], ["O", 0.1239, 0.5139, 0.9457], ["O", 0.6314, 0.1231, 0.4413], ["O", 0.9629, 0.3866, 0.8955], ["O", 0.4702, 0.718, 0.6163], ["O", 0.3783, 0.6061, 0.8261], ["Ga", 0.7728, 0.4562, 0.568], ["O", 0.178, 0.2602, 0.787], ["Ga", 0.3776, 0.0235, 0.6508], ["O", 0.2521, 0.1244, 0.6704], ["O", 0.1627, 0.668, 0.9917], ["O", 0.5945, 0.9223, 0.7518], ["O", 0.5382, 0.6814, 0.9582], ["O", 0.9833, 0.0914, 0.8095], ["Ga", 0.3517, 0.0006, 0.8227], ["O", 0.9923, 0.6433, 0.8961], ["O", 0.2268, 0.0845, 0.5366], ["Ga", 0.7296, 0.355, 0.6384], ["O", 0.9062, 0.1601, 0.5315], ["Ga", 0.6351, 0.3663, 0.7844], ["Ga", 0.7938, 0.6563, 0.693], ["Ga", 0.3887, 0.4022, 0.5835], ["O", 0.1361, 0.147, 0.8758], ["O", 0.2359, 0.3039, 0.9231], ["Ga", 0.8806, 0.5156, 0.9088], ["Ga", 0.0637, 0.0923, 0.519], ["O", 0.1809, 0.3997, 0.6842], ["O", 0.3844, 0.8717, 0.9859], ["O", 0.9135, 0.4261, 0.5399], ["Ga", 0.5482, 0.5275, 0.5165], ["O", 0.2015, 0.423, 0.8518], ["Ga", 0.9255, 0.9859, 0.7694], ["Ga", 0.4621, 0.2763, 0.6725], ["O", 0.2455, 0.5066, 0.7599], ["O", 0.6428, 0.1223, 0.9875], ["O", 0.58, 0.3882, 0.6611], ["Ga", 0.5382, 0.7967, 0.6567], ["Ga", 0.224, 0.5515, 0.8131], ["Ga", 0.1627, 0.1567, 0.9316], ["O", 0.4278, 0.4739, 0.8968], ["Ga", 0.925, 0.3037, 0.4998], ["O", 0.7985, 0.2918, 0.4664], ["O", 0.2963, 0.5396, 0.6024], ["O", 0.2571, 0.7787, 0.5422], ["O", 0.3019, 0.9447, 0.6128], ["Ga", 0.7715, 0.1583, 0.5611], ["O", 0.2661, 0.1787, 0.4633], ["Ga", 0.1352, 0.363, 0.5528], ["Ga", 0.8986, 0.8969, 0.652], ["O", 0.5629, 0.5059, 0.4638], ["Ga", 0.1195, 0.4112, 0.9016], ["O", 0.0202, 0.8043, 0.9563], ["O", 0.7097, 0.5555, 0.5296], ["Ga", 0.9596, 0.6932, 0.7743], ["Ga", 0.1217, 0.6847, 0.9292], ["Ga", 0.1348, 0.5175, 0.7195], ["Ga", 0.3808, 0.3723, 0.9365], ["Ga", 0.4816, 0.7389, 0.8341], ["O", 0.297, 0.3364, 0.5442], ["Ga", 0.8863, 0.1663, 0.6986], ["O", 0.4643, 0.8963, 0.8364], ["O", 0.4057, 0.3675, 0.7998], ["O", 0.0701, 0.9431, 0.552], ["O", 0.8917, 0.8691, 0.4409], ["O", 0.7772, 0.0722, 0.6079], ["Ga", 0.3831, 0.8038, 0.5001], ["Ga", 0.8996, 0.7507, 0.8671], ["Ga", 0.3262, 0.1991, 0.5135], ["O", 0.7814, 0.9355, 0.7963], ["Ga", 0.0647, 0.0185, 0.8502], ["O", 0.1959, 0.9399, 0.8277], ["Ga", 0.1806, 0.8211, 0.7884], ["O", 0.043, 0.0493, 0.4666], ["Ga", 0.2418, 0.9393, 0.563], ["O", 0.9729, 0.9061, 0.8796], ["O", 0.8211, 0.0021, 0.683], ["O", 0.7551, 0.5765, 0.8793], ["Ga", 0.6843, 0.0726, 0.6536], ["O", 0.4081, 0.5276, 0.6949], ["O", 0.787, 0.442, 0.7886], ["O", 0.2685, 0.7067, 0.9096], ["O", 0.3814, 0.0491, 0.7681], ["O", 0.7852, 0.7924, 0.9073], ["O", 0.9924, 0.5545, 0.7438], ["O", 0.3428, 0.5072, 0.9674], ["O", 0.7726, 0.4955, 0.7021], ["O", 0.8813, 0.3782, 0.9862], ["O", 0.0219, 0.1706, 0.6649], ["O", 0.129, 0.6328, 0.4399], ["O", 0.1345, 0.532, 0.5389], ["Ga", 0.393, 0.4409, 0.7449], ["O", 0.5614, 0.4686, 0.7483], ["O", 0.7875, 0.4962, 0.6206], ["O", 0.628, 0.6811, 0.686], ["Ga", 0.7553, 0.7087, 0.5182], ["O", 0.0501, 0.0612, 0.7352], ["O", 0.8708, 0.8575, 0.5995], ["Ga", 0.08, 0.7329, 0.6544], ["O", 0.3253, 0.8083, 0.7654], ["O", 0.0291, 0.1871, 0.9597], ["Ga", 0.6815, 0.0588, 0.7709], ["O", 0.1189, 0.6755, 0.8071], ["O", 0.6222, 0.6959, 0.8055], ["O", 0.6841, 0.0267, 0.5405], ["O", 0.3523, 0.3364, 0.635], ["Ga", 0.6675, 0.6743, 0.9171], ["O", 0.824, 0.9795, 0.9668], ["O", 0.295, 0.8145, 0.4563], ["O", 0.9729, 0.4754, 0.4675], ["O", 0.9537, 0.2975, 0.7344], ["O", 0.4908, 0.2737, 0.9541], ["Ga", 0.2244, 0.2535, 0.8386], ["O", 0.7239, 0.3008, 0.5827]]}, "structure_after_r2scan": {"lattice_angstrom": [[11.229, 0.0, 0.0], [0.0, 11.229, 0.0], [0.0, 0.0, 33.372]], "sites_fractional": [["Ge", 0.9787, 0.9768, 0.422], ["Ge", 0.2712, 0.2609, 0.4184], ["Ge", 0.0211, 0.5194, 0.4189], ["Ge", 0.223, 0.732, 0.4148], ["Ge", 0.5258, 0.015, 0.4186], ["Ge", 0.7277, 0.2321, 0.4186], ["Ge", 0.4804, 0.4705, 0.4186], ["Ge", 0.7652, 0.7703, 0.4204], ["Ge", 0.3757, 0.1177, 0.3775], ["Ge", 0.3735, 0.6195, 0.3787], ["Ge", 0.8712, 0.1183, 0.3793], ["Ge", 0.8691, 0.6211, 0.3793], ["Si", 0.128, 0.3734, 0.3793], ["Si", 0.1197, 0.8784, 0.3772], ["Si", 0.6242, 0.372, 0.3767], ["Si", 0.632, 0.8783, 0.3769], ["Si", 0.2475, 0.9973, 0.3366], ["Si", 0.2484, 0.4971, 0.3367], ["Si", 0.7503, 0.9996, 0.3354], ["Si", 0.7472, 0.4973, 0.3369], ["Ge", 0.9995, 0.2495, 0.3382], ["Ge", 0.9966, 0.7498, 0.3367], ["Ge", 0.4996, 0.2478, 0.3357], ["Ge", 0.5012, 0.7506, 0.3377], ["Ge", 0.1264, 0.1236, 0.2944], ["Ge", 0.3736, 0.3764, 0.2944], ["Ge", 0.1264, 0.6236, 0.2944], ["Ge", 0.3736, 0.8764, 0.2944], ["Ge", 0.6264, 0.1236, 0.2944], ["Ge", 0.8736, 0.3764, 0.2944], ["Ge", 0.6264, 0.6236, 0.2944], ["Ge", 0.8736, 0.8764, 0.2944], ["Ge", 0.0014, 0.9986, 0.2514], ["Ge", 0.2486, 0.2514, 0.2514], ["Ge", 0.0014, 0.4986, 0.2514], ["Ge", 0.2486, 0.7514, 0.2514], ["Ge", 0.5014, 0.9986, 0.2514], ["Ge", 0.7486, 0.2514, 0.2514], ["Ge", 0.5014, 0.4986, 0.2514], ["Ge", 0.7486, 0.7514, 0.2514], ["Ge", 0.3736, 0.1236, 0.2094], ["Ge", 0.3736, 0.6236, 0.2094], ["Ge", 0.8736, 0.1236, 0.2094], ["Ge", 0.8736, 0.6236, 0.2094], ["Si", 0.1264, 0.3764, 0.2094], ["Si", 0.1264, 0.8764, 0.2094], ["Si", 0.6264, 0.3764, 0.2094], ["Si", 0.6264, 0.8764, 0.2094], ["Si", 0.2486, 0.9986, 0.1682], ["Si", 0.2486, 0.4986, 0.1682], ["Si", 0.7486, 0.9986, 0.1682], ["Si", 0.7486, 0.4986, 0.1682], ["Ge", 0.0014, 0.2514, 0.1682], ["Ge", 0.0014, 0.7514, 0.1682], ["Ge", 0.5014, 0.2514, 0.1682], ["Ge", 0.5014, 0.7514, 0.1682], ["Ge", 0.1264, 0.1236, 0.1262], ["Ge", 0.3736, 0.3764, 0.1262], ["Ge", 0.1264, 0.6236, 0.1262], ["Ge", 0.3736, 0.8764, 0.1262], ["Ge", 0.6264, 0.1236, 0.1262], ["Ge", 0.8736, 0.3764, 0.1262], ["Ge", 0.6264, 0.6236, 0.1262], ["Ge", 0.8736, 0.8764, 0.1262], ["Ge", 0.0, 0.0032, 0.0836], ["Ge", 0.2503, 0.2506, 0.0807], ["Ge", 0.0029, 0.4979, 0.0831], ["Ge", 0.2499, 0.7518, 0.0845], ["Ge", 0.502, 0.9954, 0.0827], ["Ge", 0.7453, 0.2556, 0.0838], ["Ge", 0.4991, 0.5012, 0.082], ["Ge", 0.7476, 0.7515, 0.0823], ["Ge", 0.374, 0.1155, 0.0389], ["Ge", 0.3509, 0.6078, 0.0417], ["Ge", 0.8638, 0.1213, 0.0434], ["Ge", 0.8723, 0.6209, 0.0408], ["Si", 0.1238, 0.3772, 0.0381], ["Si", 0.1377, 0.8903, 0.0436], ["Si", 0.6276, 0.3809, 0.0388], ["Si", 0.6249, 0.8723, 0.0385], ["Si", 0.2785, 0.9691, 0.996], ["Si", 0.1988, 0.5152, 0.9901], ["Si", 0.7293, 0.0196, 0.0007], ["Si", 0.7767, 0.4769, 0.9982], ["Ge", 0.9749, 0.2608, 0.003], ["Ge", 0.0232, 0.7481, 0.0091], ["Ge", 0.5248, 0.2248, 0.0013], ["Ge", 0.4724, 0.7505, 0.0043], ["O", 0.0486, 0.2572, 0.5111], ["O", 0.0228, 0.8817, 0.6628], ["O", 0.9754, 0.8245, 0.7681], ["Ga", 0.1124, 0.2474, 0.649], ["Ga", 0.87, 0.8667, 0.9314], ["O", 0.7484, 0.5402, 0.9539], ["O", 0.7103, 0.2079, 0.6717], ["O", 0.8888, 0.689, 0.5284], ["Ga", 0.4988, 0.0075, 0.5126], ["O", 0.3917, 0.8806, 0.6841], ["Ga", 0.2484, 0.481, 0.6561], ["Ga", 0.655, 0.7839, 0.7739], ["O", 0.0615, 0.31, 0.6036], ["O", 0.7676, 0.703, 0.744], ["Ga", 0.0709, 0.0244, 0.6843], ["O", 0.4906, 0.4258, 0.5619], ["Ga", 0.3776, 0.1856, 0.7769], ["Ga", 0.8291, 0.4162, 0.7407], ["O", 0.8703, 0.7145, 0.6675], ["Ga", 0.0023, 0.1763, 0.7692], ["O", 0.7774, 0.0879, 0.7483], ["O", 0.57, 0.4231, 0.8318], ["O", 0.6361, 0.7732, 0.5549], ["Ga", 0.6835, 0.9098, 0.5825], ["O", 0.1323, 0.6088, 0.6798], ["O", 0.5541, 0.1793, 0.7799], ["O", 0.2223, 0.021, 0.9549], ["O", 0.3696, 0.3722, 0.4366], ["Ga", 0.958, 0.5438, 0.5135], ["Ga", 0.5385, 0.5005, 0.6941], ["O", 0.4185, 0.6461, 0.5249], ["O", 0.4073, 0.8808, 0.5373], ["O", 0.4891, 0.9429, 0.4631], ["O", 0.8246, 0.6579, 0.8201], ["O", 0.049, 0.7013, 0.6007], ["Ga", 0.4123, 0.4424, 0.8412], ["Ga", 0.1743, 0.628, 0.5722], ["Ga", 0.3796, 0.6121, 0.9211], ["O", 0.5961, 0.8966, 0.6329], ["Ga", 0.9546, 0.7958, 0.5655], ["O", 0.474, 0.1067, 0.6565], ["O", 0.3233, 0.14, 0.8333], ["Ga", 0.6873, 0.5452, 0.8251], ["Ga", 0.4758, 0.7477, 0.5653], ["O", 0.4987, 0.6671, 0.8844], ["Ga", 0.3829, 0.8899, 0.7396], ["O", 0.441, 0.1502, 0.5252], ["O", 0.6925, 0.7293, 0.4647], ["O", 0.3654, 0.2613, 0.7245], ["O", 0.1047, 0.4931, 0.9474], ["O", 0.6189, 0.1312, 0.4372], ["O", 0.9355, 0.3694, 0.8939], ["O", 0.4334, 0.7019, 0.6142], ["O", 0.3387, 0.5837, 0.8237], ["Ga", 0.7393, 0.4428, 0.5676], ["O", 0.1362, 0.2346, 0.7883], ["Ga", 0.3375, 0.0063, 0.6495], ["O", 0.2085, 0.1031, 0.6688], ["O", 0.1469, 0.6562, 0.9893], ["O", 0.55, 0.8985, 0.7504], ["O", 0.5132, 0.6671, 0.9576], ["O", 0.9407, 0.0687, 0.8097], ["Ga", 0.3082, 0.9797, 0.8208], ["O", 0.962, 0.6205, 0.8967], ["O", 0.1901, 0.0695, 0.5345], ["Ga", 0.6897, 0.3379, 0.6374], ["O", 0.8642, 0.1454, 0.5291], ["Ga", 0.5931, 0.345, 0.7836], ["Ga", 0.7504, 0.6359, 0.6925], ["Ga", 0.353, 0.3857, 0.5835], ["O", 0.1022, 0.1207, 0.8759], ["O", 0.2163, 0.2814, 0.9176], ["Ga", 0.8495, 0.4928, 0.9101], ["Ga", 0.0252, 0.0801, 0.5188], ["O", 0.1368, 0.3789, 0.6839], ["O", 0.3728, 0.8647, 0.9843], ["O", 0.8769, 0.4161, 0.5377], ["Ga", 0.5122, 0.5081, 0.5162], ["O", 0.1644, 0.4029, 0.8511], ["Ga", 0.8811, 0.9647, 0.7698], ["Ga", 0.422, 0.2584, 0.6716], ["O", 0.2021, 0.4827, 0.7599], ["O", 0.6337, 0.1172, 0.9855], ["O", 0.5395, 0.3705, 0.6598], ["Ga", 0.4987, 0.7799, 0.655], ["Ga", 0.182, 0.5305, 0.8132], ["Ga", 0.1403, 0.1378, 0.9312], ["O", 0.3966, 0.4539, 0.8949], ["Ga", 0.8916, 0.2899, 0.4994], ["O", 0.7787, 0.3003, 0.4623], ["O", 0.2597, 0.5228, 0.603], ["O", 0.206, 0.7629, 0.5426], ["O", 0.2687, 0.9267, 0.6103], ["Ga", 0.7297, 0.1431, 0.5591], ["O", 0.2368, 0.1836, 0.4614], ["Ga", 0.0995, 0.349, 0.5533], ["Ga", 0.8555, 0.8783, 0.6511], ["O", 0.5432, 0.5118, 0.4639], ["Ga", 0.0907, 0.3903, 0.9041], ["O", 0.9957, 0.7851, 0.9553], ["O", 0.6709, 0.545, 0.5314], ["Ga", 0.9149, 0.671, 0.774], ["Ga", 0.0952, 0.661, 0.9295], ["Ga", 0.0926, 0.4973, 0.7194], ["Ga", 0.357, 0.352, 0.9352], ["Ga", 0.4433, 0.7129, 0.835], ["O", 0.2601, 0.3197, 0.5449], ["Ga", 0.8421, 0.1461, 0.6985], ["O", 0.4179, 0.8679, 0.8291], ["O", 0.3666, 0.3447, 0.7982], ["O", 0.0294, 0.9329, 0.5534], ["O", 0.8842, 0.859, 0.4384], ["O", 0.7359, 0.0576, 0.6062], ["Ga", 0.3286, 0.7697, 0.5032], ["Ga", 0.8678, 0.7249, 0.8676], ["Ga", 0.2909, 0.1856, 0.5123], ["O", 0.7351, 0.9144, 0.7954], ["Ga", 0.0254, 0.9964, 0.8501], ["O", 0.1537, 0.918, 0.8252], ["Ga", 0.1351, 0.8005, 0.7859], ["O", 0.0156, 0.046, 0.4661], ["Ga", 0.2004, 0.9281, 0.5619], ["O", 0.9377, 0.8813, 0.8782], ["O", 0.7773, 0.9845, 0.6814], ["O", 0.7209, 0.5503, 0.88], ["Ga", 0.6428, 0.0556, 0.6516], ["O", 0.365, 0.5067, 0.6945], ["O", 0.7449, 0.4211, 0.7876], ["O", 0.2395, 0.6819, 0.907], ["O", 0.3369, 0.0278, 0.766], ["O", 0.7547, 0.7691, 0.9077], ["O", 0.9486, 0.5341, 0.7427], ["O", 0.3246, 0.4912, 0.9648], ["O", 0.7302, 0.4751, 0.7015], ["O", 0.8712, 0.3747, 0.9851], ["O", 0.9788, 0.1499, 0.665], ["O", 0.1217, 0.6292, 0.4376], ["O", 0.0983, 0.5168, 0.5405], ["Ga", 0.3503, 0.4196, 0.7444], ["O", 0.5192, 0.4463, 0.747], ["O", 0.7515, 0.4789, 0.6208], ["O", 0.5854, 0.661, 0.6845], ["Ga", 0.7224, 0.6927, 0.5154], ["O", 0.0076, 0.041, 0.7355], ["O", 0.831, 0.842, 0.5983], ["Ga", 0.0355, 0.7141, 0.6554], ["O", 0.2673, 0.7885, 0.7564], ["O", 0.0132, 0.1946, 0.957], ["Ga", 0.6367, 0.0355, 0.7697], ["O", 0.0772, 0.654, 0.8053], ["O", 0.5832, 0.6713, 0.8057], ["O", 0.6446, 0.0112, 0.539], ["O", 0.3127, 0.3195, 0.6347], ["Ga", 0.6369, 0.6523, 0.9178], ["O", 0.808, 0.974, 0.9632], ["O", 0.2761, 0.8117, 0.4561], ["O", 0.9596, 0.4722, 0.4652], ["O", 0.9102, 0.2753, 0.7349], ["O", 0.4695, 0.2577, 0.9531], ["Ga", 0.1856, 0.2328, 0.8399], ["O", 0.6897, 0.2869, 0.5817]]}, "definitions": "The barrier for holes is the channel's valence edge less the insulator's, and that for electrons is the insulator's conduction edge less the channel's. By our own rule, the glass's valence edge passes over one filled level for every 20 anions, which in oxides usually puts it 0.2 to 0.7 eV under the highest, and with nitrogen can put it further. Its conduction edge passes over up to as many empty levels that are spread over fewer than ten atoms.", "run_times": ["r²SCAN and HSE06 on the channel's crystal in our DFT code (8 atoms): 227 s on 16 vCPUs (AMD EPYC).", "melt, quench and vibrations of the glass with PET-MAD, 6 runs (125 atoms): 2,142 to 2,286 s each on 4 vCPUs (AMD EPYC).", "r²SCAN relaxation of the glass in our DFT code, 6 runs (125 atoms): 135 to 645 s each on 16 vCPUs (AMD EPYC, Intel Xeon).", "levels of the glass in our DFT code, once with HSE06 and twice with dielectric-dependent PBE0, 6 runs (125 atoms): 434 to 827 s each on 16 vCPUs (AMD EPYC).", "melt and quench of the insulator on the channel with PET-MAD, 10 runs (249 atoms): 678 to 1,497 s each on 16 vCPUs (AMD EPYC, Intel Xeon).", "r²SCAN relaxation of the stack in our DFT code, 10 runs (249 atoms): 292 to 657 s each on 16 vCPUs (AMD EPYC, Intel Xeon)."]}